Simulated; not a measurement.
{"formula": "Sr6Mn5O15", "space_group": "R32", "property": "orbital make-up of the electronic states", "method": {"name": "r²SCAN+U (U = 1.7 eV on Mn), with Löwdin's projections of the states", "program": "our DFT code", "known_error": "In our tests on eleven compounds of Cr to Ni, VASP's U, which acts on other orbitals than our DFT code's, gave the d states 1 to 9 points more of the valence edge, in one made the lowest empty state another band's, and moved the d states' centre up by up to 0.4 eV and the anion's p down by up to 0.6 in the five where those were compared, while another choice of orbitals often changes a share by 10 to 60% of itself."}, "notes": ["Our DFT code projects the states on free atoms' orbitals, made orthogonal by Löwdin's method, and our own script averages over energy, so counts and shares are approximate.", "A shell's centre is the mean energy of the middle 80% of its filled states, over all its element's atoms, and its marks are the means around their 10% and 90% points. Its count includes its share of the bonds, so a formally empty shell has one too.", "What a shell has below the lowest energy that is counted, as in the 2s bands of N, O and F, is left out, so its count can be short.", "Energies are from the valence-band top, and states are counted down to −12 eV. A shell may have gaps between its marks, so its centre is a mean and needn't be a level. Weight in a distant band can pull a mark far out, and the centre too.", "The U lowers the filled states of the shell that it acts on and raises the empty ones, so these figures depend on its size.", "The shares of the highest filled and the lowest empty state are means over any states that are degenerate with them. Those within 0.3 eV can differ, since a flatter band nearby can outweigh that state.", "The rest of the states lies in shells that aren't named, such as most elements' outer s, or in no orbital, as between the atoms. Most metals' empty p shells aren't projected on, so their neighbours' counts and shares take in part of that weight.", "The empty d shell of Sr is projected on for the shares, and not for the counts.", "The d shell of Sr is wide enough to take in part of the neighbours' states, so its weight in the filled states can be too high.", "The remaining notes are on the crystal's structure and ground state.", "In our tests on oxides, the gap in r²SCAN with a U missed measured ones by 0.5 eV on average, and was about as often too wide as too narrow.", "r²SCAN+U can choose the wrong magnetic order, or give one to a crystal that really has none."], "values": {"filled_shells": {"Mn 3d": {"electrons_per_atom": 4.9, "centre_eV": -4.3, "lower_mark_eV": -6.5, "upper_mark_eV": -1.5}, "O 2p": {"electrons_per_atom": 5.1, "centre_eV": -3.33, "lower_mark_eV": -5.5, "upper_mark_eV": -1.6}}, "shares_within_0.3_eV_of_the_valence_band_top_percent": {"O 2p": 52, "Mn 3d": 44, "Sr 4d": 2, "the rest": 2}, "shares_within_0.3_eV_of_the_conduction_band_bottom_percent": {"Mn 3d": 61, "O 2p": 31, "Sr 4d": 5, "the rest": 4}, "shares_of_the_highest_filled_state_percent": {"O 2p": 53, "Mn 3d": 44, "Sr 4d": 1, "the rest": 2}, "shares_of_the_lowest_empty_state_percent": {"Mn 3d": 60, "O 2p": 28, "Sr 4d": 8, "the rest": 4}}, "structure": {"cell": {"a": 9.561, "c": 12.683}, "sites": [["Sr", "9d", 0.3546, 0, 0], ["Sr", "9e", 0.6679, 0, 0.5], ["Mn", "3a", 0, 0, 0], ["Mn", "6c", 0, 0, 0.2057], ["Mn", "6c", 0, 0, 0.4037], ["O", "9e", 0.1523, 0, 0.5], ["O", "18f", 0.0116, 0.1635, 0.1246], ["O", "18f", 0.0095, 0.8484, 0.6868]], "relaxed_in": "r²SCAN+U (U = 1.7 eV on Mn)", "starting_structure": "a guess, made by putting other elements into another crystal's structure, and relaxing or resizing it with learned potentials"}, "ground_state": {"method": "r²SCAN+U", "program": "our DFT code", "energy_above_hull_meV_per_atom": 17, "magnetic_order": "antiferromagnetic"}, "run_times": {"this_property": ["Our DFT code, r²SCAN+U single point with density of states, 2 runs (52 atoms, 4×4×4 k-mesh, 7×7×7 k-mesh for the density of states, spin-polarised): 9.8 to 21 min each on 16 vCPUs (AMD EPYC).", "Of these, the runs added for the analysis of the shells (methods run: r²SCAN+U) used 5.5 vCPU-hours.", "Of these, the runs added for the analysis of the band edges (methods run: r²SCAN+U) used 2.6 vCPU-hours.", "A calculation may also rest on runs that weren't added for it."]}}